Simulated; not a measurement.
{"formula": "Y4Ir13Si9", "space_group": "Pmmn", "property": "relaxed structure and formation energy", "method": {"name": "r²SCAN", "program": "our DFT code", "known_error": "On alloys and other crystals with few anions or none in our tests, it missed measured formation enthalpies by 0.05 eV per atom and volumes by 1.5% on average. Its competing phases and elements may have used any of our builds. Put on one zero, their energies agreed within 0.13 meV per atom in nine of ten, but about one magnetic run in fifty ended in another state."}, "notes": ["A learned potential took the relaxation's first steps, and DFT finished it. No distortion of lower symmetry was looked for, except any that an order of spins or orbitals brings, so the crystal may be unstable against one.", "The values with spin–orbit coupling rest on a further run, with no atom moved. All the others leave it out. In our tests on six compounds, our DFT code and VASP differed by 0.01 eV per atom on average in the coupling's effect on the formation energy.", "The hull is built from a list of measured and predicted phases of these elements, in the same method. Most of those were relaxed by a learned potential and then loosely by DFT, which in a few left the potential's cell as it was.", "In our tests the cohesive energies of 22 transition metals missed by 0.4 eV per atom on average, and a compound carries its elements' errors in proportion.", "The states at the Fermi level are averaged over about 0.1 eV.", "A label such as Y1 counts that element's sites, in the structure's order.", "The formation energy is relative to hcp Y (ferromagnetic in r²SCAN, unlike the real metal; the moments lower that metal by about 40 meV per Y atom), fcc Ir and diamond Si.", "Our list of phases has no other structure of this formula, so none was compared."], "structure": {"origin_choice": 2, "cell": {"a": 3.943, "b": 10.952, "c": 18.896}, "sites": [["Y", "2a", 0.25, 0.25, 0.0197], ["Y", "2b", 0.25, 0.75, 0.5221], ["Y", "4e", 0.25, 0.5592, 0.7083], ["Ir", "2a", 0.25, 0.25, 0.3581], ["Ir", "2a", 0.25, 0.25, 0.7276], ["Ir", "2b", 0.25, 0.75, 0.8431], ["Ir", "4e", 0.25, 0.0495, 0.5469], ["Ir", "4e", 0.25, 0.0656, 0.1641], ["Ir", "4e", 0.25, 0.1225, 0.8556], ["Ir", "4e", 0.25, 0.5609, 0.039], ["Ir", "4e", 0.25, 0.6262, 0.3566], ["Si", "2a", 0.25, 0.25, 0.2314], ["Si", "2a", 0.25, 0.25, 0.6031], ["Si", "2b", 0.25, 0.75, 0.1026], ["Si", "4e", 0.25, 0.0605, 0.4195], ["Si", "4e", 0.25, 0.5672, 0.9145], ["Si", "4e", 0.25, 0.6242, 0.2289]], "relaxed_in": "r²SCAN", "before_relaxation": {"source": "a calculated one from the Materials Cloud three-dimensional crystals database, as copied in the data set Massive Atomic Diversity", "space_group": "Pmmn", "origin_choice": 2, "cell": {"a": 3.917, "b": 10.908, "c": 18.838}, "sites": [["Y", "2a", 0.25, 0.25, 0.0197], ["Y", "2b", 0.25, 0.75, 0.5216], ["Y", "4e", 0.25, 0.5589, 0.7083], ["Ir", "2a", 0.25, 0.25, 0.3578], ["Ir", "2a", 0.25, 0.25, 0.7273], ["Ir", "2b", 0.25, 0.75, 0.843], ["Ir", "4e", 0.25, 0.0493, 0.5468], ["Ir", "4e", 0.25, 0.0658, 0.1644], ["Ir", "4e", 0.25, 0.1224, 0.8554], ["Ir", "4e", 0.25, 0.5602, 0.0394], ["Ir", "4e", 0.25, 0.6261, 0.3569], ["Si", "2a", 0.25, 0.25, 0.2321], ["Si", "2a", 0.25, 0.25, 0.602], ["Si", "2b", 0.25, 0.75, 0.1026], ["Si", "4e", 0.25, 0.0619, 0.4195], ["Si", "4e", 0.25, 0.5682, 0.9149], ["Si", "4e", 0.25, 0.6239, 0.2293]]}}, "values": {"formation_energy_eV_per_atom": -1.069, "energy_above_hull_meV_per_atom": 0, "cohesive_energy_eV_per_atom": 6.88, "band_gap_eV": 0.0, "states_at_fermi_level_per_eV_per_atom": 0.35, "unenhanced_sommerfeld_coefficient_mJ_per_K2_per_mol_of_atoms": 0.83, "density_g_per_cm3": 12.65, "volume_Å3_per_atom": 15.69, "magnetic_order": "none", "formation_energy_with_spin_orbit_eV_per_atom": -1.047, "band_gap_with_spin_orbit_eV": 0.0, "states_at_fermi_level_with_spin_orbit_per_eV_per_atom": 0.36, "dimensions_of_bonding": 3, "is_polar": false, "nearest_neighbours_Å": {"Ir–Si": 2.35, "Y–Ir": 3.0, "Y–Si": 3.04}, "neighbours": {"Y1": "6 Si (2 at 3.04 and 4 at 3.07 Å) and 12 Ir at 3.07 to 3.42 Å", "Y2": "10 Ir at 3.00 to 3.41 Å and 6 Si (4 at 3.07 and 2 at 3.08 Å)", "Y3": "6 Si (2 at 3.05, 2 at 3.09 and 2 at 3.12 Å) and 10 Ir at 3.08 to 3.42 Å", "Ir1": "3 Si (2 at 2.38 and 1 at 2.39 Å) and 6 Y (2 at 3.00 and 4 at 3.14 Å)", "Ir2 and Ir6": "5 Si at 2.35 to 2.54 Å, 6 Ir at 2.79 to 2.88 Å and 2 Y at 3.40 to 3.42 Å", "Ir3 and Ir4": "4 Si at 2.40 to 2.44 Å, 4 Ir at 2.81 to 2.86 Å and 4 Y at 3.23 to 3.31 Å", "Ir5 and Ir8": "4 Si at 2.37 to 2.51 Å, 5 Ir at 2.71 to 2.88 Å and 3 Y at 3.08 to 3.41 Å", "Ir7": "4 Si (1 at 2.35, 1 at 2.39 and 2 at 2.57 Å), 5 Ir (1 at 2.74, 2 at 2.80 and 2 at 2.88 Å) and 3 Y (2 at 3.07 and 1 at 3.42 Å)", "Si1 and Si4": "5 Ir at 2.37 to 2.42 Å and 4 Y at 3.07 to 3.12 Å", "Si2 and Si5": "7 Ir at 2.35 to 2.57 Å and 2 Y at 3.07 to 3.08 Å", "Si3 and Si6": "6 Ir at 2.39 to 2.54 Å, 2 Si at 2.76 Å and 2 Y at 3.04 to 3.05 Å"}, "shortest_distances_of_other_pairs_Å": {"Y–Y": 3.94}, "lowest_mixture_of_other_formulas": [{"formula": "Y5Ir19Si12", "space_group": "P-62m", "share_of_atoms": 0.769, "formation_energy_eV_per_atom": -1.039, "structure_is_by_analogy": true}, {"formula": "YIr2Si2", "space_group": "I4/mmm", "share_of_atoms": 0.214, "formation_energy_eV_per_atom": -1.175, "structure_is_from": "the Materials Project"}, {"formula": "YIr2Si", "space_group": "I4_1/amd", "share_of_atoms": 0.017, "formation_energy_eV_per_atom": -1.115, "structure_is_by_analogy": true}], "energy_above_that_mixture_meV_per_atom": 0}, "notes_on_the_results": {"notes": ["The relaxed crystal is itself among the listed phases, one built by analogy with a form of Er₄Ir₁₃Si₉.", "No lower state came from starting with parallel or opposed spins."]}, "run_times": {"relaxation_and_ground_state": ["The learned potential PET-MAD, first guess at the structure, which DFT may not use (52 atoms): 21 s on 4 vCPUs (AMD EPYC).", "Our DFT code, r²SCAN single point, 17 runs: from 13 s (52 atoms, 12 k-points, spin-polarised) to 2.2 min (104 atoms, 30 k-points, spin-polarised, light settings) on 16 vCPUs (AMD EPYC), summing to 14 min.", "Our DFT code, r²SCAN relaxation (52 atoms, 48 k-points, 6 steps): 50 s on 16 vCPUs (AMD EPYC).", "Our DFT code, r²SCAN single point with band energies (52 atoms, 60 k-points, bands at 90 k-points): 93 s on 16 vCPUs (AMD EPYC).", "Our DFT code, r²SCAN single point with density of states (52 atoms, 24 k-points, 192-point k-mesh for the density of states): 42 s on 16 vCPUs (AMD EPYC).", "Our DFT code, r²SCAN+SOC single point with density of states (52 atoms, 24 k-points, 192-point k-mesh for the density of states): 3.1 min on 16 vCPUs (AMD EPYC).", "Together these used 5.4 vCPU-hours."]}}